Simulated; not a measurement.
{"material": "amorphous In₅₇Ga₄₃ oxide", "family": "amorphous oxide semiconductors", "design": {"base": "In", "second": "Ga", "second_percent": 43, "third": null, "third_percent": 0, "fourth": null, "fourth_percent": 0}, "nominal_atomic_percent": {"Ga": 17.2, "In": 22.8, "O": 60.0}, "method": "One cell of this glass, which learned potentials quenched from the melt and DFT then relaxed. One cell's values scatter about the glass's. Springs kept the hot anions from pairing. So fast a quench leaves more disorder than a real glass has, and the composition may really crystallise or unmix. VASP then calculated the cells in r²SCAN+rVV10 at one k-point, without spin. A cell counts as relaxed if no force is over 0.15 eV/Å. A learned potential proposes how the ions follow a strain or a field, and directions in which it slides are pinned. That can leave one cell's modulus a fifth too high. The moduli are Voigt's averages, an upper bound. Neighbours are counted within 1.32 times the cation's usual distance to its three nearest anions, and their means are over the cations. The mean bond length averages each kind of bond's median. The formation energy is from the elements' crystals and molecules, whose runs had their own cutoff and k-meshes, with no correction. The electrons' responses are plain r²SCAN's. ε∞ is from our DFT code, by perturbation theory on a 3×3×3 mesh, with the cells as VASP had relaxed them. The ions' part of κ is VASP's, with Born charges from a finite field at one k-point. The spectrum is VASP's, of independent electrons on a 3×3×3 mesh, with the empty bands raised by HSE06's shift. Tauc's line is fitted where α is 30,000 to 200,000 per cm, and no gap is given where it ends well below the cells' lowest transitions. The index is at 633 nm, from our DFT code's ε∞, with that spectrum's dispersion.", "check_against_measurements": {"summary": "Against measurements on dense films and bulk glasses of oxides and oxynitrides, this method's mean error, and its root-mean-square error in a change, were: density 1% low and 5% (45 cases); Young's modulus 18% low and 21% (29 cases); index 1% high and 3% (34 cases); dielectric constant κ 3% low and 37% (76 cases); Tauc gap 13% low and 23% (31 cases, and 1 with no value). Over amorphous materials of all sorts, they were 1% high and 2% for 50 bond lengths, and 1% high and 13% for 53 coordination numbers. No formation energy or thermal conductivity was compared. Those cases had ε∞ from VASP's finite field at one k-point, so the index and κ with our DFT code's ε∞ haven't been compared with measurements.", "properties": {"density": {"bar": "met", "least_change_taken_as_resolved": "12%"}, "Young's modulus": {"bar": "missed, with an error in a change of 21% (23% among films), against a bar of 11% and 64% for predicting no change", "least_change_taken_as_resolved": "26%"}, "refractive index": {"bar": "missed, with an error in a change of 4.1% among films, against a bar of 3.5% and 19% for predicting no change", "least_change_taken_as_resolved": "7%"}, "dielectric constant κ": {"bar": "missed, with an error in a change of 37% (45% among films), against a bar of 15% and 90% for predicting no change", "least_change_taken_as_resolved": "57%"}, "mean bond length": {"bar": "missed, with an error in a change of 2.7% among films, against a bar of 2% and 22% for predicting no change", "least_change_taken_as_resolved": "4%"}, "mean coordination number": {"bar": "missed, with an error in a change of 13% (15% among films), against a bar of 10% and 69% for predicting no change", "least_change_taken_as_resolved": "17%"}}}, "atoms_in_the_cell": {"Ga": 17, "In": 23, "O": 60}, "density_g_per_cm3": 6.065, "youngs_modulus_gpa": 103.191, "mean_coordination": 4.95, "mean_bond_length_angstrom": 2.039, "formation_energy_ev_per_atom": -1.875, "static_dielectric_constant": 14.423, "refractive_index": 2.056, "bulk_modulus_gpa": 91.2, "shear_modulus_gpa": 39.343, "electronic_dielectric_constant": 4.029, "hse06_gap_between_levels_at_gamma_ev": 2.642, "failures": [], "structure_from_the_learned_potential": {"cubic_cell_side_angstrom": 10.981, "positions_angstrom": {"Ga": [[9.829, 6.236, 9.12], [8.746, 0.561, 0.278], [5.554, 6.715, 1.255], [5.048, 8.527, 7.369], [6.945, 10.349, 5.648], [8.746, 3.473, 4.858], [0.123, 1.949, 9.699], [2.981, 5.401, 2.372], [3.139, 1.842, 9.997], [1.087, 4.659, 10.717], [6.606, 2.989, 0.964], [10.374, 6.165, 4.838], [7.375, 4.986, 10.302], [1.642, 7.947, 3.737], [4.251, 0.412, 7.086], [4.486, 10.485, 0.842], [8.61, 1.084, 7.234]], "In": [[5.752, 2.983, 7.058], [1.872, 10.894, 4.387], [2.614, 3.376, 5.156], [6.284, 0.456, 9.502], [4.503, 7.85, 4.492], [5.01, 1.404, 3.804], [9.937, 8.988, 6.087], [9.566, 0.626, 3.778], [1.585, 2.342, 2.166], [7.704, 7.062, 3.718], [4.155, 5.114, 9.577], [5.969, 4.506, 3.97], [7.195, 8.316, 9.947], [0.378, 4.048, 7.194], [9.675, 4.311, 2.026], [2.466, 7.664, 10.757], [0.929, 0.495, 7.177], [6.945, 5.901, 7.012], [1.863, 6.85, 7.14], [10.199, 9.693, 9.373], [10.378, 7.463, 1.341], [7.114, 9.691, 2.22], [1.146, 10.377, 1.105]], "O": [[5.029, 10.153, 8.242], [0.651, 7.502, 5.293], [8.534, 8.045, 2.088], [7.124, 1.719, 8.073], [8.185, 3.987, 0.653], [4.437, 6.869, 10.803], [8.306, 10.221, 6.922], [1.68, 1.162, 9.07], [0.284, 3.39, 0.896], [7.24, 1.521, 0.093], [0.132, 3.727, 9.246], [2.928, 6.646, 3.708], [10.526, 6.017, 2.976], [6.138, 2.764, 2.709], [7.961, 10.072, 4.181], [6.077, 9.583, 0.23], [4.623, 0.923, 10.635], [4.849, 5.287, 2.251], [5.282, 10.801, 2.497], [5.879, 7.87, 2.716], [5.799, 4.037, 10.6], [2.368, 6.357, 9.145], [7.257, 4.041, 5.921], [6.337, 7.555, 8.203], [1.953, 5.932, 0.943], [10.902, 10.652, 5.236], [10.136, 4.508, 5.536], [8.918, 7.25, 5.451], [4.235, 1.931, 8.117], [5.337, 4.847, 7.902], [2.947, 9.233, 3.953], [5.777, 8.976, 5.712], [1.077, 2.34, 6.15], [9.119, 7.912, 9.291], [8.798, 10.91, 1.928], [5.638, 0.747, 5.75], [10.497, 5.899, 10.834], [2.788, 3.688, 10.307], [0.578, 0.591, 2.795], [9.52, 2.707, 3.32], [8.229, 10.346, 9.865], [2.949, 1.588, 3.821], [2.35, 1.136, 0.712], [10.543, 0.558, 10.8], [10.141, 1.187, 8.212], [7.093, 6.605, 0.202], [8.014, 4.97, 3.486], [2.722, 10.85, 6.335], [3.622, 7.736, 6.575], [8.694, 1.692, 5.518], [2.146, 4.891, 6.473], [3.028, 9.403, 0.74], [4.709, 3.257, 5.133], [0.603, 8.726, 2.488], [0.294, 9.429, 7.665], [8.24, 5.295, 8.715], [0.484, 8.761, 10.817], [6.061, 6.373, 5.034], [2.135, 4.026, 3.206], [10.889, 6.147, 7.653]]}}, "structure_relaxed_by_dft": {"cubic_cell_side_angstrom": 10.943, "positions_angstrom": {"Ga": [[9.806, 6.142, 9.16], [8.762, 0.558, 0.306], [5.491, 6.703, 1.229], [5.028, 8.495, 7.403], [6.92, 10.3, 5.628], [8.721, 3.483, 4.76], [0.155, 2.023, 9.862], [2.95, 5.353, 2.394], [3.266, 1.922, 9.693], [1.203, 4.679, 10.564], [6.602, 2.948, 0.923], [10.288, 6.137, 4.785], [7.355, 4.949, 10.249], [1.572, 7.882, 3.717], [4.248, 0.402, 7.0], [4.266, 10.679, 0.848], [8.597, 1.111, 7.217]], "In": [[5.761, 2.996, 6.975], [1.834, 10.844, 4.432], [2.59, 3.365, 5.152], [6.33, 0.366, 9.488], [4.442, 7.819, 4.5], [4.988, 1.463, 3.786], [9.877, 8.948, 6.062], [9.551, 0.639, 3.77], [1.645, 2.247, 2.147], [7.662, 7.14, 3.672], [4.194, 5.103, 9.481], [5.981, 4.54, 3.923], [7.16, 8.272, 10.005], [0.341, 4.026, 7.152], [9.743, 4.301, 1.904], [2.485, 7.602, 10.71], [0.907, 0.515, 7.251], [7.001, 5.935, 6.928], [1.794, 6.831, 7.16], [10.192, 9.613, 9.39], [10.272, 7.446, 1.255], [6.983, 9.711, 2.176], [1.186, 10.244, 1.163]], "O": [[4.992, 10.157, 8.227], [0.576, 7.492, 5.285], [8.449, 8.092, 1.986], [7.051, 1.688, 8.012], [8.198, 3.953, 0.623], [4.467, 6.874, 10.647], [8.273, 10.193, 6.925], [1.673, 1.16, 9.163], [0.397, 3.176, 0.696], [7.309, 1.564, 10.919], [0.16, 3.763, 9.174], [2.875, 6.581, 3.751], [10.516, 6.015, 2.924], [6.162, 2.777, 2.685], [7.925, 9.856, 4.18], [5.999, 9.645, 0.181], [4.667, 1.052, 10.497], [4.811, 5.267, 2.227], [5.214, 10.855, 2.462], [5.792, 7.878, 2.681], [5.774, 4.011, 10.539], [2.23, 6.168, 9.192], [7.246, 4.054, 5.845], [6.42, 7.584, 8.162], [1.981, 5.885, 0.941], [10.822, 10.635, 5.267], [10.091, 4.489, 5.51], [8.816, 7.19, 5.472], [4.097, 2.019, 7.905], [5.373, 4.87, 7.815], [2.88, 9.174, 3.943], [5.638, 9.017, 5.72], [1.073, 2.309, 6.162], [9.15, 7.805, 9.612], [8.59, 0.099, 2.011], [5.638, 0.78, 5.707], [10.454, 5.745, 10.898], [2.864, 3.662, 10.232], [0.561, 0.561, 2.8], [9.587, 2.739, 3.258], [8.252, 10.266, 9.883], [2.926, 1.573, 3.893], [2.6, 0.897, 0.935], [10.569, 0.462, 10.834], [10.095, 1.248, 8.271], [7.06, 6.536, 0.24], [8.017, 5.021, 3.427], [2.669, 10.763, 6.377], [3.582, 7.668, 6.666], [8.632, 1.687, 5.455], [2.097, 4.9, 6.427], [3.07, 9.267, 0.788], [4.693, 3.301, 5.069], [0.504, 8.674, 2.493], [0.278, 9.373, 7.661], [8.223, 5.254, 8.659], [0.554, 8.657, 10.772], [6.025, 6.402, 4.996], [2.067, 3.968, 3.176], [10.796, 6.168, 7.64]]}}, "run_times": ["r²SCAN response to a field in our DFT code, 4 runs (100 atoms): 27 to 31 s each on one H100."]}